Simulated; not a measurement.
{"series": "Exchange of I in MI4 with H2O, in the gas", "what_changes": "the central atom, M", "about": "These values are gathered from the members' own records, and the series may have further members that aren't given here. A pair of members is compared in the methods that have both. The methods disagree on it if two put it in opposite orders, each by more than any stated margin, and it's otherwise too close to tell if one is within that margin. Signs are counted likewise. A percentage is null where the mean size is within the margin. Agreement between methods doesn't show that they're right.", "quantities": [{"quantity": "the reaction's enthalpy at 298 K, in kJ/mol", "methods_and_checks": ["Single points, in Gaussian bases, on PBE0-D3(BJ) structures, with shared vibrational and spin–orbit terms. CCSD(T) is in a triple-zeta basis, with MP2's correction to quadruple zeta. A member may never have been made. The check that follows covers only the members that are marked as within it. On 30 measured exchange enthalpies (nearly all the mean, per ligand, of replacing all of a centre's halides, methyls or hydrides with HF or water), ωB97M-V is off by a mean of 5 kJ/mol (11%), and passes the marks that were set beforehand."], "members": [{"member": "TiI4", "ωB97M-V": -8.3, "PBE0-D3(BJ)": 9.9, "r²SCAN-D4": 3.9, "ωB97M(2)": 24.3, "CCSD(T)": 11.7}, {"member": "ZrI4", "ωB97M-V": -7.3, "PBE0-D3(BJ)": 10.3, "r²SCAN-D4": 3.9, "ωB97M(2)": 8.0, "CCSD(T)": 9.3}, {"member": "HfI4", "ωB97M-V": -11.2, "PBE0-D3(BJ)": 4.0, "r²SCAN-D4": -5.9, "ωB97M(2)": 2.7, "CCSD(T)": -3.4}, {"member": "VI4", "note": "The DFT code warned of VI4 in CCSD(T) (reference not lowest), so that method's value is less sure.", "ωB97M-V": -1.3, "PBE0-D3(BJ)": 16.6, "r²SCAN-D4": 11.2, "ωB97M(2)": 36.6, "CCSD(T)": 16.1}, {"member": "SiI4", "note": "It's within the check.", "ωB97M-V": -26.9, "PBE0-D3(BJ)": -12.8, "r²SCAN-D4": -26.8, "ωB97M(2)": -22.2, "CCSD(T)": -24.0}, {"member": "GeI4", "ωB97M-V": 44.7, "PBE0-D3(BJ)": 55.5, "r²SCAN-D4": 42.3, "ωB97M(2)": 47.0, "CCSD(T)": 47.9}, {"member": "SnI4", "ωB97M-V": 82.0, "PBE0-D3(BJ)": 92.3, "r²SCAN-D4": 78.5, "ωB97M(2)": 84.3, "CCSD(T)": 84.5}], "agreement": {"margin": 4.0, "all methods": {"on_each_member's_sign": {"agree": 3, "disagree": 2, "too_close_to_tell": 2}, "on_each_pair's_order": {"agree": 18, "disagree": 0, "too_close_to_tell": 3}}, "PBE0-D3(BJ) against ωB97M-V": {"on_each_member's_sign": {"agree": 3, "disagree": 2, "too_close_to_tell": 2}, "on_each_pair's_order": {"agree": 18, "disagree": 0, "too_close_to_tell": 3}, "mean_difference": 14.9, "mean_absolute_difference_as_percent_of_the_mean_size": 57.3, "mean_absolute_difference_in_changes_between_members_as_percent_of_their_mean_size": 9.3}, "r²SCAN-D4 against ωB97M-V": {"on_each_member's_sign": {"agree": 4, "disagree": 0, "too_close_to_tell": 3}, "on_each_pair's_order": {"agree": 18, "disagree": 0, "too_close_to_tell": 3}, "mean_difference": 5.06, "mean_absolute_difference_as_percent_of_the_mean_size": 26.0, "mean_absolute_difference_in_changes_between_members_as_percent_of_their_mean_size": 19.8}, "ωB97M(2) against ωB97M-V": {"on_each_member's_sign": {"agree": 3, "disagree": 2, "too_close_to_tell": 2}, "on_each_pair's_order": {"agree": 18, "disagree": 0, "too_close_to_tell": 3}, "mean_difference": 15.6, "mean_absolute_difference_as_percent_of_the_mean_size": 60.0, "mean_absolute_difference_in_changes_between_members_as_percent_of_their_mean_size": 40.0}, "CCSD(T) against ωB97M-V": {"on_each_member's_sign": {"agree": 3, "disagree": 2, "too_close_to_tell": 2}, "on_each_pair's_order": {"agree": 18, "disagree": 0, "too_close_to_tell": 3}, "mean_difference": 10.1, "mean_absolute_difference_as_percent_of_the_mean_size": 38.7, "mean_absolute_difference_in_changes_between_members_as_percent_of_their_mean_size": 21.3}}}, {"quantity": "the saddle point's enthalpy over the separate reactants at 298 K, in kJ/mol", "methods_and_checks": ["Single points, in Gaussian bases, on PBE0-D3(BJ) structures, with shared vibrational and spin–orbit terms. CCSD(T) is in a triple-zeta basis, with MP2's correction to quadruple zeta. A member may never have been made. The check that follows covers only the members that are marked as within it. A check on 9 measured activation energies (of β-hydride elimination from alkyls of B, Al and Ga, and of the decay of SiH4, Si2H6 and GeH4) missed its marks, as only 5 gave a saddle in PBE0. With ωB97M-V added for such saddles, 9 of the same cases give one, and ωB97M-V is off by a mean of 10 kJ/mol (6.3%), and most on Si2H6, whose saddle lies under its products. Its changes between like molecules are 83% off, and too few are clear for a verdict. Any complex of the two reactants isn't calculated here. Where a Lewis acid meets a base such as NH3 or H2O, the barrier from their complex can be higher by 100 kJ/mol or more."], "members": [{"member": "TiI4", "ωB97M-V": 42.1, "PBE0-D3(BJ)": 37.8, "r²SCAN-D4": 31.7, "ωB97M(2)": 62.7, "CCSD(T)": 50.9}, {"member": "ZrI4", "ωB97M-V": 19.1, "PBE0-D3(BJ)": 20.6, "r²SCAN-D4": 15.6, "ωB97M(2)": 29.9, "CCSD(T)": 29.4}, {"member": "HfI4", "ωB97M-V": 16.3, "PBE0-D3(BJ)": 16.6, "r²SCAN-D4": 10.2, "ωB97M(2)": 26.3, "CCSD(T)": 23.1}, {"member": "VI4", "note": "The DFT code warned of VI4 in CCSD(T) (reference not lowest), so that method's value is less sure.", "ωB97M-V": 44.5, "PBE0-D3(BJ)": 40.0, "r²SCAN-D4": 33.8, "ωB97M(2)": 71.1, "CCSD(T)": 50.9}, {"member": "SiI4", "ωB97M-V": 73.8, "PBE0-D3(BJ)": 71.6, "r²SCAN-D4": 68.0, "ωB97M(2)": 80.1, "CCSD(T)": 82.7}, {"member": "GeI4", "ωB97M-V": 98.9, "PBE0-D3(BJ)": 95.9, "r²SCAN-D4": 90.5, "ωB97M(2)": 103.3, "CCSD(T)": 108.3}, {"member": "SnI4", "ωB97M-V": 88.0, "PBE0-D3(BJ)": 84.5, "r²SCAN-D4": 73.5, "ωB97M(2)": 90.7, "CCSD(T)": 92.1}], "agreement": {"margin": 4.0, "all methods": {"on_each_member's_sign": {"agree": 7, "disagree": 0}, "on_each_pair's_order": {"agree": 19, "disagree": 0, "too_close_to_tell": 2}}, "PBE0-D3(BJ) against ωB97M-V": {"on_each_member's_sign": {"agree": 7, "disagree": 0}, "on_each_pair's_order": {"agree": 19, "disagree": 0, "too_close_to_tell": 2}, "mean_difference": -2.24, "mean_absolute_difference_as_percent_of_the_mean_size": 5.0, "mean_absolute_difference_in_changes_between_members_as_percent_of_their_mean_size": 6.8}, "r²SCAN-D4 against ωB97M-V": {"on_each_member's_sign": {"agree": 7, "disagree": 0}, "on_each_pair's_order": {"agree": 19, "disagree": 0, "too_close_to_tell": 2}, "mean_difference": -8.49, "mean_absolute_difference_as_percent_of_the_mean_size": 15.5, "mean_absolute_difference_in_changes_between_members_as_percent_of_their_mean_size": 11.3}, "ωB97M(2) against ωB97M-V": {"on_each_member's_sign": {"agree": 7, "disagree": 0}, "on_each_pair's_order": {"agree": 19, "disagree": 0, "too_close_to_tell": 2}, "mean_difference": 11.6, "mean_absolute_difference_as_percent_of_the_mean_size": 21.3, "mean_absolute_difference_in_changes_between_members_as_percent_of_their_mean_size": 26.0}, "CCSD(T) against ωB97M-V": {"on_each_member's_sign": {"agree": 7, "disagree": 0}, "on_each_pair's_order": {"agree": 19, "disagree": 0, "too_close_to_tell": 2}, "mean_difference": 7.81, "mean_absolute_difference_as_percent_of_the_mean_size": 14.3, "mean_absolute_difference_in_changes_between_members_as_percent_of_their_mean_size": 6.4}}}]}